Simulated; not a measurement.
{"formula": "K4In3RuO8", "space_group": "R-3m", "property": "magnetic ground state among collinear orders", "method": {"name": "r²SCAN", "program": "dft", "known_error": "On insulators without a U in our tests, it told rightly whether a magnet has a net moment or is an antiferromagnet in 124 of 135, missed measured ordered moments by 0.4 μB on average, and gave an order to 9 of 22 that really have none. Its competing phases and elements may have used any of our builds. Put on one zero, their energies agreed within 0.13 meV per atom in nine of ten, but about one magnetic run in fifty ended in another state."}, "notes": ["The moments are spins alone, and a site's is that within a sphere whose radius is about 0.4 of its atom's shortest bond. That holds only a third to three quarters of a 4d or 5d ion's spin."], "caution": "Some of these results are doubtful; see the notes after them.", "structure": {"cell": {"a": 6.572, "c": 18.061}, "sites": [["K", "3a", 0, 0, 0], ["K", "9e", 0.5, 0, 0], ["In", "9d", 0.5, 0, 0.5], ["Ru", "3b", 0, 0, 0.5], ["O", "6c", 0, 0, 0.2294], ["O", "18h", 0.161, 0.839, 0.5601]], "relaxed_in": "r²SCAN", "starting_structure": "a calculated one from the Alexandria database"}, "values": {"magnetic_order": "antiferromagnetic", "kind_of_order_is_decided_in_this_method": true, "net_moment_μB_per_formula_unit": 0.0, "site_moments_μB": {"Ru": [0.67, -0.67]}, "list_of_orders_from_another_structure_or_filling": [{"order": "the ground state's order (spins opposed in all of the Ru–Ru pairs at 6.54 Å, half at 6.59 Å, half at 7.10 Å and all at 7.14 Å)", "energy_meV_per_magnetic_atom": -1.4}, {"order": "spins opposed in none of the Ru–Ru pairs at 6.54 Å, none at 6.59 Å, all at 7.10 Å and all at 7.14 Å", "energy_meV_per_magnetic_atom": -0.1}, {"order": "parallel spins", "energy_meV_per_magnetic_atom": 0}, {"order": "spins opposed in none of the Ru–Ru pairs at 6.54 Å, all at 6.59 Å, none at 7.10 Å and all at 7.14 Å", "energy_meV_per_magnetic_atom": 0.4}]}, "ground_state": {"method": "r²SCAN", "program": "dft", "energy_above_hull_meV_per_atom": 48}, "notes_on_the_results": {"notes": ["By their coarse meshes of k-points, the list's energies can be several meV off.", "The runs in the list of orders had another structure, spin state or filling of the orbitals than the ground state, so their energies don't measure the coupling of its spins.", "Spins are opposed in 2/3 of the Ru–Ru pairs at 6.57 Å and in 2/3 at 7.12 Å. The spins form alternating (012) layers, 4.8 Å apart. With its spins parallel, the net moment is 1.00 μB per formula unit, which counts the spin outside the spheres too.", "This is the lowest state found from 12 collinear starts. The list's distances and energies, per Ru, are from rougher runs with fewer k-points, on one structure close to the final one. With the two compared states relaxed and with the full k-points, this state lies 1.4 meV per Ru below parallel spins. The list leaves out further states, from +0.5 up.", "Parallel spins gain 167 meV per Ru on leaving the crystal's symmetry, under which the electrons share a degenerate level's orbitals equally. That comes from filling some of those orbitals rather than others, together with the distortion, and mostly from the filling if the atoms hardly move. The comparison of the orders allows for it.", "A distortion to a lower symmetry strains the crystal by up to 0.7% and shifts atoms by up to 0.04 Å, which is averaged out in the structure that is given. Before that averaging, Ru has 6 O (4 at 2.11 and 2 at 2.17 Å).", "Without a U, the gap in r²SCAN of a compound with moments on an open d shell can be several times too narrow.", "The ground state leaves out spin–orbit coupling, which is strong on Ru, and can change or remove the moments, and with them the order and any gap."]}}